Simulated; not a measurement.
{"formula": "SrLaSn2", "space_group": "P4/mmm", "property": "optical response and colour of a metal", "method": {"name": "r²SCAN", "program": "dft", "known_error": "In our tests on 21 metals, its reflectance near 633 nm missed the measured one by 4 percentage points in the median, but by 19 to 28 in copper, TiN and AuAl₂, and in an earlier test by 38 in VN."}, "notes": ["The spectrum is that of independent particles, without local fields or spin–orbit coupling. The free electrons' damping isn't calculated, but taken as 0.1 eV. The transitions between bands are smeared by 0.1 eV, and their lifetimes, which would smooth peaks and dips, are left out.", "A reflectance is a flat surface's at normal incidence, and the colour is that of its mirror reflection in daylight. They and ε are means over polarisations. The film is free-standing and has that mean ε, and the sunlight is AM1.5G. The sphere is far smaller than the wavelength, and a value for a range is a mean over photon energy. The dip is the lowest clear local minimum from 390 to 750 nm, and its place is only rough.", "r²SCAN misplaces the f levels of La, so the transitions from or to them are unreliable.", "The lowest plasmon is taken as the first energy at which ε₁ rises through zero with an ε₂ under 2, or under 5 if that zero is sharp. The strongest peak of energy loss can lie far higher. Over 8 eV ε₁ often grazes zero, so the plasmon can be many eV wide, and another zero could have counted. Its energy hasn't been tested against measurement."], "values": {"unscreened_plasma_energy_of_free_electrons_eV": 4.83, "least_unscreened_plasma_energy_over_polarisations_eV": 3.31, "polarisation_of_plasmon_and_onset": "across c", "lowest_plasmon_eV": 11.95, "interband_onset_eV": null, "reflectance_percent": {"450 nm": 53, "550 nm": 52, "633 nm": 54, "650 nm": 54}, "permittivity_at_633_nm": {"ε1": -0.78, "ε2": 17}, "dip_in_reflectance": {"wavelength_nm": 500, "reflectance_percent": 48}, "interband_ε2": {"0.5 eV": 18, "0.75 eV": 12, "1 eV": 18, "1.25 eV": 20, "1.5 eV": 21, "2 eV": 16, "3 eV": 13, "5 eV": 6.5}, "plasmonic_quality_−ε1/ε2_at_633_nm": 0.05, "colour_CIELAB": {"L*": 77, "a*": 4, "b*": 0, "C*": 4}, "sunlight_absorbed_by_an_opaque_piece_percent": 44, "daylight_through_a_10_nm_film_percent": 29, "width_of_hyperbolic_range_eV": 0.0, "absorption_of_a_small_sphere_in_water_um2_per_um3": {"400 to 700 nm": 16, "700 to 1350 nm": 6.0}, "mean_interband_ε2_from_800_to_2500_nm": 18}, "structure": {"cell": {"a": 3.679, "c": 9.245}, "sites": [["Sr", "1a", 0, 0, 0], ["La", "1b", 0, 0, 0.5], ["Sn", "2h", 0.5, 0.5, 0.2551]], "relaxed_in": "r²SCAN", "starting_structure": "a calculated one from the Alexandria database"}, "ground_state": {"method": "r²SCAN", "program": "dft", "energy_above_hull_meV_per_atom": 115, "magnetic_order": "none"}, "notes_on_the_results": {"notes": ["The free electrons' plasma energy is 4.83 eV (5.4 across c and 3.3 along c). The plasmon is given for light polarised across c, where the crystal conducts best. With the transitions between bands, the lowest plasmon lies at 11.95 eV, where that polarisation's ε₁ rises through zero and ε₂, with the free electrons' part, is 0.39.", "Up to 8 eV, the mean ε₂ of the transitions between bands has a local peak of 22 at 1.4 eV. For light polarised across c, the ε₂ of the transitions between bands is already over 1 at 0.3 eV, the lowest energy that is looked at, so no onset is given. A clear window, in which it stays under 1 just above the plasmon, is looked for only where the plasmon lies under 5 eV.", "At 633 nm, by axis, ε is −6.1 + 18i across c and 9.9 + 14i along c. Depending on the polarisation, it reflects 59% across c and 43% along c, a contrast of 17 points by the unrounded values.", "The absorption of a small sphere of it in water has no strong, clear peak between 0.5 and 5 eV, but rises to 79 μm² per μm³ by 5 eV. The sphere's plasmon needs ε₁ near −3.5 and a small ε₂.", "From 0.82 eV to 3.32 eV, ε₁ is negative for one polarisation and positive for another. But to count as hyperbolic it has to be larger in size than ε₂ in both, and no such range is 0.05 eV wide. Within that stretch it comes nearest at 0.96 eV, where ε is −10 + 25i across c and 5.3 + 13i along c."]}, "run_times": {"this_property": ["r²SCAN single point with independent-particle optics (4 atoms, 486 k-points, 78 bands, k·p interpolation between the k-points): 79 s on 4 vCPUs (Intel Xeon)."]}}